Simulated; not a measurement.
{"formula": "Ba3CaSe4", "space_group": "P4/mmm", "property": "band gap", "method": {"name": "HSE06, without phonons or spin–orbit coupling, but for the values that name the coupling", "program": "dft", "known_error": "In our tests on 150 semiconductors to which it gave 1 to 4 eV, HSE06 missed the measured gap by 0.3 eV on average, and was up to about 1 eV too narrow in ionic ones."}, "notes": ["The change that spin–orbit coupling makes to the gap is from HSE06 made self-consistent with it.", "In our tests on 16 gaps under 4 eV, HSE06 with the coupling was 0.2 eV narrower than measured on average, and it can be 1 eV narrower in an ionic crystal."], "values": {"band_gap_eV": 2.71, "gap_type": "direct", "valence_top_at": "Γ", "conduction_bottom_at": "Γ", "least_direct_gap_eV": 2.71, "band_gap_with_spin_orbit_eV": 2.56, "least_direct_gap_with_spin_orbit_eV": 2.56}, "structure": {"cell": {"a": 4.586, "c": 12.873}, "sites": [["Ba", "1a", 0, 0, 0], ["Ba", "2h", 0.5, 0.5, 0.2564], ["Ca", "1b", 0, 0, 0.5], ["Se", "1c", 0.5, 0.5, 0], ["Se", "1d", 0.5, 0.5, 0.5], ["Se", "2g", 0, 0, 0.2635]], "relaxed_in": "r²SCAN+rVV10", "starting_structure": "a calculated one from the Open Quantum Materials Database"}, "ground_state": {"method": "r²SCAN+rVV10", "program": "dft", "energy_above_hull_meV_per_atom": 61, "band_gap_eV": 2.22, "magnetic_order": "none"}, "notes_on_the_results": {"notes": ["The remaining notes are on the crystal's structure and ground state.", "The crystal's relaxation began in space group Pmm2 with 8 atoms in the primitive cell, and ended within 0.03 Å of the higher symmetry of space group P4/mmm."]}, "run_times": {"this_property": ["HSE06 single point with band energies (8 atoms, 36 k-points, bands at 5 k-points): 16 s on 16 vCPUs (Intel Xeon).", "r²SCAN+SOC single point with band energies (8 atoms, 32 k-points, with a search for the band edges over many further k-points): 5 s on 16 vCPUs (AMD EPYC).", "HSE06+SOC single point (8 atoms, 36 k-points): 2.0 min on 16 vCPUs (Intel Xeon).", "r²SCAN single point, 2 runs (8 atoms): 12 s (32 k-points) and 15 s (128 k-points) on 4 vCPUs (Intel Xeon).", "r²SCAN single point with band energies, 2 runs (8 atoms, 32 k-points): 11 s (bands at 18 k-points) and 21 s (bands at 42 k-points) on 4 vCPUs (Intel Xeon).", "Together these used 41 vCPU-minutes."]}}